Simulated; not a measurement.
{"formula": "Mg3ZnS4", "space_group": "P-43m", "property": "point defect", "of": {"defect": "Mg on Zn's site"}, "method": {"name": "HSE06 supercell at one k-point, with the atoms held where r²SCAN left them after a search in PBEsol, and corrected for its size", "program": "VASP 6.6.1, with our DFT code for the band gap and the permittivities, and pydefect 0.10.1 for the correction"}, "notes": ["VASP then ran HSE06 on one of the defect's structures and on the perfect cell, with the atoms held. Those are the states that were stable in r²SCAN or might become so, and the hybrid hasn't tested any other charge. The valence-band top is the perfect cell's highest level, moved by r²SCAN's step from its k-point to the true top, and the gap of 4.1 eV is HSE06's by our DFT code.", "An electron that might trap itself beside it wasn't sought. Only the nearest neighbours are listed, so longer bonds may be left out.", "The remaining notes are on the crystal's structure and ground state.", "The gap in r²SCAN is typically 20 to 30% too narrow, by our tests."], "caution": "Some of these results are doubtful; see the notes after them.", "structure": {"cell": {"a": 5.594}, "sites": [["Mg", "3c", 0, 0.5, 0.5], ["Zn", "1a", 0, 0, 0], ["S", "4e", 0.2437, 0.2437, 0.2437]], "relaxed_in": "r²SCAN", "starting_structure": "a calculated one from the Alexandria database"}, "values": {"host_band_gap_eV": 4.1, "stable_charges": [0], "transition_levels": []}, "ground_state": {"method": "r²SCAN", "program": "our DFT code", "energy_above_hull_meV_per_atom": 35, "magnetic_order": "none"}, "notes_on_the_results": {"notes": ["Charges from +2 to −2 were calculated, in a supercell of 48 atoms whose images lie 9.7 Å apart. There, at one mean-value k-point, away from Γ, VASP relaxed 17 defect structures with PBEsol, and then, with r²SCAN, the best at each charge that the defect held. A relaxation stops, often at its first step in the second functional, once it is predicted to gain under 4 meV more in the first or 8 meV in the second, and that gain is counted. One that runs out of steps may have up to 50 meV left. The size correction (after Kumagai and Oba) uses a static permittivity of 6.8.", "The defect is neutral at every Fermi level, with no level found in the gap. No positive state was found to be stable in the gap. No negative state was found to be stable in the gap.", "Counting from the valence-band top, the study from r²SCAN's energies, in the same gap, has no level in the gap.", "At a charge of 0, it has 4 S at 2.46 Å, where Zn had 4 S at 2.36 Å.", "HSE06 often makes so wide a gap too narrow, by a few tenths of an eV or, in the widest, by over 2 eV, so levels may lie further from one edge or both than is given, and one just inside the true gap may be missed."], "on_the_method": {"known_error": "This sort of defect wasn't checked systematically, but donors' levels deeper than 0.1 eV were 0.3 eV from measured ones on average, and anion vacancies' 0.5 eV."}}, "run_times": {"this_property": ["Our DFT code, r²SCAN single point (8 atoms, 54 k-points): 2 s on 4 vCPUs (AMD EPYC 9R45).", "Our DFT code, HSE06 single point (8 atoms, 32 k-points): 11 s on 16 vCPUs (AMD EPYC).", "Our DFT code, r²SCAN single point with band energies (8 atoms, 108 k-points, bands at 4 k-points): 6 s on 4 vCPUs (AMD EPYC).", "Our DFT code, r²SCAN DFPT Γ-point phonons, permittivity and Born charges with their ground state (8 atoms, 54 k-points, further k-points of its own for the field's response): 38 s on 4 vCPUs (AMD EPYC).", "pydefect, finite-size charge corrections, 20 runs: 2 to 4 s each on 4 vCPUs (AMD EPYC), summing to 53 s.", "Its runs, timed or not, include those on the perfect crystal, and the semilocal search for the defect's structures."]}}